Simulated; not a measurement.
{"formula": "SrAl2As2O7", "space_group": "R32", "property": "effective masses", "method": {"name": "r²SCAN without spin–orbit coupling or phonons, as the bare bands' conductivity masses, averaged over each edge's carriers at 300 K", "program": "The DFT code and BoltzTraP2 26.3.1", "known_error": "We have no test on bands as narrow as its holes', whose masses depend strongly on the functional, and whose real carriers often hop as small polarons, while in our tests the electrons' masses of 12 semiconductors were 8% off HSE06's."}, "notes": ["A carrier's mass is the harmonic mean over directions.", "The distance to the next band is the least at one k-point, among the states within 0.1 eV of the edge.", "Coordinates of k are in the reciprocal axes of the conventional cell.", "The remaining notes are on the crystal's structure and ground state.", "The gap in r²SCAN is typically 20 to 30% too narrow, by our tests."], "values": {"electron_mass_mₑ": 1.4, "electron_masses_by_direction_mₑ": {"in the ab plane": 0.94, "along c": 17}, "electron_density_of_states_mass_mₑ": 4.6, "effective_density_of_conduction_states_at_300_K_per_cm3": 2.5e+20, "conduction_bottom_at": "near k = (0.31, 0.35, 1)", "distance_to_the_next_conduction_band_eV": 0.8, "hole_mass_mₑ": 8.6, "hole_masses_by_direction_mₑ": {"in the ab plane": 25, "along c": 3.7}, "hole_density_of_states_mass_mₑ": 19, "effective_density_of_valence_states_at_300_K_per_cm3": 2e+21, "valence_top_at": "Γ", "distance_to_the_next_valence_band_eV": 0.0}, "structure": {"cell": {"a": 5.2, "c": 23.623}, "sites": [["Sr", "3a", 0, 0, 0], ["Al", "6c", 0, 0, 0.4283], ["As", "6c", 0, 0, 0.2284], ["O", "3b", 0, 0, 0.5], ["O", "18f", 0.0123, 0.4052, 0.9334]], "relaxed_in": "r²SCAN", "starting_structure": "a calculated one from the Open Quantum Materials Database"}, "ground_state": {"method": "r²SCAN", "program": "dft", "energy_above_hull_meV_per_atom": 1, "magnetic_order": "none"}, "run_times": {"this_property": ["r²SCAN single point with band energies, 2 runs (12 atoms, 49 k-points): 14 s (bands at 40 k-points) and 14 s (bands at 1 k-point) on 4 vCPUs.", "r²SCAN single point with band energies, 4 runs (12 atoms, 49 k-points): from 15 s (bands at 240 k-points) to 19 s (bands at 320 k-points) on 16 vCPUs (AMD EPYC), summing to 67 s.", "BoltzTraP2, band interpolation and Boltzmann transport (12 atoms, 3 bands, 502 irreducible k-points): 5 s on 4 vCPUs (Intel Xeon).", "Together these used 20 vCPU-minutes."]}}